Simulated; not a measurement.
{"formula": "Y4Bi2AsS", "space_group": "P2/m", "property": "plasma frequency and Fermi velocity", "method": {"name": "r²SCAN+rVV10", "program": "The DFT code and BoltzTraP2 26.3.1", "known_error": "In our tests on 28 metals, its plasma frequencies missed the measured ones by 13% in the median and were mostly too high, most of all in the magnets Fe and FeSn, at 1.7 and 2.6 times the measured."}, "notes": ["BoltzTraP2 interpolated the bands from 732 irreducible k-points. The sums over the Fermi surface are at 300 K, without spin–orbit coupling. The plasma frequency is Drude's, unscreened. All electrons are taken to have one mean free path λ, which isn't calculated. Correlations that make electrons heavier are left out."], "structure": {"cell": {"a": 7.288, "b": 4.214, "c": 7.376, "beta": 109.29}, "sites": [["Y", "2m", 0.242, 0, 0.7268], ["Y", "2n", 0.2566, 0.5, 0.2728], ["Bi", "1a", 0, 0, 0], ["Bi", "1e", 0.5, 0.5, 0], ["As", "1f", 0, 0.5, 0.5], ["S", "1g", 0.5, 0, 0.5]], "relaxed_in": "r²SCAN+rVV10", "starting_structure": "a calculated one from the Alexandria database"}, "values": {"plasma_frequency_eV": 3.42, "rms_fermi_velocity_1e5_m_per_s": 6.68, "resistivity_times_mean_free_path_1e-16_ohm_m2": 28.3, "lowest_plasma_frequency_eV": 3.18, "highest_plasma_frequency_eV": 3.57, "resistivity_times_mean_free_path_along_best_axis_1e-16_ohm_m2": 26.4, "resistivity_times_mean_free_path_along_worst_axis_1e-16_ohm_m2": 31.4}, "ground_state": {"method": "r²SCAN+rVV10", "program": "dft", "energy_above_hull_meV_per_atom": 62, "magnetic_order": "none"}, "notes_on_the_results": {"notes": ["The plasma frequency is 3.57 eV along b, 3.49 at 2° from a and 3.18 at 2° from the normal to the ab plane, with a root mean square of 3.42. On their own k-mesh, these sums have 0.27 states per eV and atom at the Fermi level.", "The resistivity times λ is 26.4 × 10⁻¹⁶ Ω m² along b, 27.6 at 4° from a and 31.4 at 4° from the normal to the ab plane, with a harmonic mean of 28.3."]}, "run_times": {"this_property": ["r²SCAN+rVV10 single point with band energies, 5 runs (8 atoms, 240 k-points): from 13 s (bands at 104 k-points) to 29 s (bands at 320 k-points) on 16 vCPUs (Intel Xeon), summing to 1.9 min.", "BoltzTraP2, band interpolation and Boltzmann transport, 3 runs (8 atoms, 3 bands): from 5 s (104 irreducible k-points) to 5 s (732 irreducible k-points) on 4 vCPUs (AMD EPYC), summing to 15 s.", "Together these used 31 vCPU-minutes."]}}